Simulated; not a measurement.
{"formula": "TiMoN2", "space_group": "P4/mmm", "property": "pair of antisites", "of": {"defect": "Mo and Ti on each other's sites", "charge": 0}, "method": {"name": "r²SCAN supercell, relaxed in a fixed cell", "program": "dft", "known_error": "It wasn't checked against measurement; in seven tests a larger cell changed it by up to 0.34 eV, and may change it by more where the two atoms aren't neighbours or leave their sites."}, "caution": "The crystal's structure or ground state is in some doubt; see the notes after the results.", "structure": {"cell": {"a": 3.03, "c": 4.3}, "sites": [["Ti", "1a", 0, 0, 0], ["Mo", "1d", 0.5, 0.5, 0.5], ["N", "1b", 0, 0, 0.5], ["N", "1c", 0.5, 0.5, 0]], "relaxed_in": "r²SCAN", "starting_structure": "an ordered model of a disordered alloy, made by putting other elements into a structure from the Materials Project or the Crystallography Open Database and relaxing it with the learned potential PET-OMat"}, "values": {"energy_to_exchange_two_nearby_atoms_eV": null}, "ground_state": {"method": "r²SCAN", "program": "dft", "energy_above_hull_meV_per_atom": 195, "magnetic_order": "antiferromagnetic"}, "notes_on_the_results": {"notes": ["Its energy isn't settled. The crystal itself has a lower form, into which the defect lets it relax. With both atoms back on their own sites, the supercell of 72 atoms relaxes to 55 meV per atom under the crystal, or 3.95 eV in all. There Mo has moved furthest, by 0.26 Å, and to within 0.1 Å the space group is P-1. It changes the moments of atoms over 5.3 Å away by up to 0.7 μB, so the supercell has left the crystal's magnetic state. In a supercell of 72 atoms that repeats every 9.6 Å, the calculation gave −1.27 eV for the exchange of Mo–Ti (3.04 Å). The swap is set against the supercell relaxed without it, which lies 3.95 eV under the undistorted crystal. The cell's net moment changed by 1.24 μB. A lone swap's energy in this crystal may be very different, so nothing here counts as a value. A learned potential (PET-OMat) finds the crystal itself ready to distort, as DFT does, so DFT started from the undistorted crystal. Other minima weren't looked for, and one may be lower.", "The remaining notes are on the crystal's structure and ground state.", "Only some starts reach its moments, and DFT often gives such a metal moments that the real one lacks, so this one's may not be real."]}, "run_times": {"this_property": ["The learned potential PET-OMat, relaxations of a supercell with an antisite pair (72 atoms, 1 defect position): 41 s on 16 vCPUs (AMD EPYC).", "r²SCAN relaxation in a fixed cell, 2 runs (72 atoms, 3×3×3 k-mesh, spin-polarised): 7.5 min (9 steps) and 10 min (14 steps) on 16 vCPUs (AMD EPYC).", "r²SCAN single point, 5 runs (spin-polarised): from 48 s (8 atoms, 1,944 k-points) to 2.4 min (72 atoms, 3×3×3 k-mesh) on 16 vCPUs (AMD EPYC), summing to 9.5 min.", "r²SCAN single point (8 atoms, 243 k-points, spin-polarised): 25 s on 4 vCPUs (AMD EPYC).", "r²SCAN single point, 2 runs (72 atoms, 6×6×6 k-mesh, spin-polarised): 7.3 to 8.2 min each on 32 vCPUs (AMD EPYC).", "Together these used 16 vCPU-hours.", "Its runs, timed or not, include those on the perfect crystal."]}}